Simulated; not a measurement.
{"guest": "Al", "face": "Ru(10-10)", "about": "Al in place of Ru, from the face inwards. That bears on whether it gathers at the face of a growing film of Ru, or is buried in it.", "method": "Plane-wave PAW DFT in VASP 6.6.1, with its usual datasets at 450 eV. rev-vdW-DF2 made the structures, from the proposals of the learned potential PET-MAD. RPBE, BEEF-vdW and r²SCAN+rVV10 are single points on those, with all lengths scaled to each one's own lattice. The face is an ideal one, in a small cell with no other defect, and energies are electronic unless they say otherwise. The slab is Ru60, 10.0 Å thick with its lowest 18 atoms held, in a cell of 0.69 nm² by 23.7 Å. Its k-mesh is 3×3 for structures and 4×4 shifted for energies, which are extrapolated from a Gaussian smearing of 0.2 eV, and have a dipole correction. The slab's runs have no spin, and each state was tested for a magnet from one start in rev-vdW-DF2. Against rev-vdW-DF2's, lengths are +0.9% in RPBE, +0.8% in BEEF-vdW, -0.3% in r²SCAN+rVV10. The guest is counted from solid Al, and the atom that it replaces from solid Ru.", "search": "One Ru atom was replaced in each of 4 of its planes. At each site, PET-MAD relaxed 32 starts up to 1.5 Å off the site, and DFT the lowest one or two that stayed within 2.4 Å of it and left the other atoms on theirs. Any structure in which whole planes of the film had slid was set aside, even if lower, since these values are for the unfaulted film. The guest may be lower between the atoms, on top of the face, or where a neighbour has filled the site, none of which is sought here, and nor is any barrier.", "known_errors": ["Our check against measurements, mostly quoted ones, had only lone atoms in pure metals, with no halogen and only two on a lattice site. It added the interstitials' zero-point energies. For the deepest H's energy against the enthalpy of solution in the bulk, in 14 cases (H), rev-vdW-DF2 was off by a mean 0.11 eV (24% of their mean size), and by 21% in the changes between them, which met our mark. The first figure is 42% in RPBE, 52% in BEEF-vdW and 23% in r²SCAN+rVV10. For the face's state against the deepest, beside the enthalpy of segregation, in 15 cases (C, S, Si and H), rev-vdW-DF2 was off by a mean 0.29 eV (23% of their mean size), and by 56% in the changes between them, which missed our mark. The first figure is 25% in RPBE, 25% in BEEF-vdW and 30% in r²SCAN+rVV10. Those on a lattice site were off by 0.70 eV (50%) and 0.75 eV (79%), against measurements that we had marked beforehand as weak.", "In random samples, the differences between a case's states and tops moved by a mean 0.01 eV (1% of their mean size) and at most 0.10 eV, in 174 cases, with two more k-points each way in rev-vdW-DF2. Lone atoms' formation energies then moved by a mean 0.01 eV (1% of their mean size) and at most 0.14 eV, in 171 cases. The Bader charges' grid wasn't tested.", "Our DFT code, a second code with its own datasets, differed on the energies between states and tops by a mean 0.02 eV (1% of their mean size) and at most 0.14 eV, in 122 cases, and in r²SCAN+rVV10 by a mean 0.02 eV (1% of their mean size) and at most 0.15 eV, in 122 cases. It didn't repeat the formation energies.", "On lattice sites, a larger slab moved those differences in rev-vdW-DF2 by a mean 0.11 eV (13% of their mean size) and at most 0.53 eV, in 18 cases, and the formation energies by a mean 0.09 eV (5% of their mean size) and at most 0.59 eV, in 20 cases.", "Between the atoms, a larger slab moved those differences in rev-vdW-DF2 by a mean 0.08 eV (4% of their mean size) and at most 0.37 eV, in 9 cases, and the formation energies by a mean 0.05 eV (4% of their mean size) and at most 0.20 eV, in 9 cases.", "With three times the starts, on the same potential, 1 of 119 states and 1 of 15 tops were new or over 0.05 eV lower."], "sites": [{"site_under_the_outermost_atoms_Å": 0.0, "the_guest_lies": "in the site", "formation_energy_eV": {"rev-vdW-DF2": -1.86, "RPBE": -1.7, "BEEF-vdW": -1.73, "r²SCAN+rVV10": -1.96, "range": "0.26 eV, 14% of their mean size", "signs": "agree"}, "energy_over_that_at_4.6_Å_eV": {"rev-vdW-DF2": -1.28, "RPBE": -1.04, "BEEF-vdW": -1.05, "r²SCAN+rVV10": -1.29, "range": "0.25 eV, 21% of their mean size", "signs": "agree"}, "in_rev-vdW-DF2": {"move_off_the_site_Å": 0.08, "height_over_the_clean_face's_outermost_atoms_Å": 0.08, "nearest_neighbours_Å": {"Ru": [2.63, 2.63, 2.63, 2.63, 2.72, 2.72, 2.77, 2.77]}, "bader_charge_e": 1.4, "largest_move_of_a_film_atom_Å": 0.06, "it_and_its_neighbours_Å": "Al 0.00 0.00 0.08; Ru -1.34 2.14 -0.68; Ru -1.34 -2.14 -0.68; Ru 1.34 2.14 -0.68; Ru 1.34 -2.14 -0.68; Ru -1.35 0.00 -2.28; Ru 1.35 0.00 -2.28; Ru 2.77 0.00 0.02; Ru -2.77 0.00 0.02"}}, {"site_under_the_outermost_atoms_Å": 0.7, "the_guest_lies": "in the site", "formation_energy_eV": {"rev-vdW-DF2": -1.56, "RPBE": -1.53, "BEEF-vdW": -1.54, "r²SCAN+rVV10": -1.66, "range": "0.13 eV, 8% of their mean size", "signs": "agree"}, "energy_over_that_at_4.6_Å_eV": {"rev-vdW-DF2": -0.97, "RPBE": -0.87, "BEEF-vdW": -0.86, "r²SCAN+rVV10": -1.0, "range": "0.14 eV, 15% of their mean size", "signs": "agree"}, "in_rev-vdW-DF2": {"move_off_the_site_Å": 0.17, "height_over_the_clean_face's_outermost_atoms_Å": -0.52, "nearest_neighbours_Å": {"Ru": [2.63, 2.63, 2.63, 2.63, 2.72, 2.72, 2.73, 2.73, 2.84, 2.84]}, "bader_charge_e": 1.63, "largest_move_of_a_film_atom_Å": 0.05, "it_and_its_neighbours_Å": "Al 0.00 0.00 -0.52; Ru 1.39 -2.18 -0.01; Ru 1.39 2.18 -0.01; Ru -1.39 2.18 -0.01; Ru -1.39 -2.18 -0.01; Ru 2.72 0.00 -0.68; Ru -2.72 0.00 -0.68; Ru 0.00 2.14 -2.22; Ru 0.00 -2.14 -2.22; Ru 1.36 0.00 -3.01; Ru -1.36 0.00 -3.02"}}, {"site_under_the_outermost_atoms_Å": 3.0, "the_guest_lies": "in the site", "formation_energy_eV": {"rev-vdW-DF2": -0.56, "RPBE": -0.64, "BEEF-vdW": -0.68, "r²SCAN+rVV10": -0.65, "range": "0.12 eV, 19% of their mean size", "signs": "agree"}, "energy_over_that_at_4.6_Å_eV": {"rev-vdW-DF2": 0.03, "RPBE": 0.02, "BEEF-vdW": 0.01, "r²SCAN+rVV10": 0.01, "range": "0.02 eV, of values near zero", "signs": "too near zero to tell"}, "in_rev-vdW-DF2": {"move_off_the_site_Å": 0.03, "height_over_the_clean_face's_outermost_atoms_Å": -3.03, "nearest_neighbours_Å": {"Ru": [2.66, 2.66, 2.66, 2.66, 2.67, 2.67, 2.7, 2.71, 2.72, 2.72, 2.73, 2.74]}, "bader_charge_e": 1.92, "largest_move_of_a_film_atom_Å": 0.03, "it_and_its_neighbours_Å": "Al 0.00 0.00 -3.03; Ru 1.35 -2.15 -2.23; Ru 1.35 2.15 -2.23; Ru -1.35 2.15 -2.23; Ru -1.35 -2.15 -2.23; Ru 0.00 -2.16 -4.60; Ru 0.00 2.16 -4.60; Ru 1.37 0.00 -5.37; Ru -1.37 0.00 -5.37; Ru -1.33 0.00 -0.67; Ru 1.34 0.00 -0.66; Ru -2.73 0.00 -3.01; Ru 2.74 0.00 -3.01"}}, {"site_under_the_outermost_atoms_Å": 4.6, "the_guest_lies": "in the site", "formation_energy_eV": {"rev-vdW-DF2": -0.59, "RPBE": -0.66, "BEEF-vdW": -0.68, "r²SCAN+rVV10": -0.66, "range": "0.09 eV, 14% of their mean size", "signs": "agree"}, "in_rev-vdW-DF2": {"move_off_the_site_Å": 0.01, "height_over_the_clean_face's_outermost_atoms_Å": -4.6, "nearest_neighbours_Å": {"Ru": [2.66, 2.66, 2.66, 2.66, 2.69, 2.69, 2.73, 2.73, 2.74, 2.74, 2.74, 2.74]}, "bader_charge_e": 1.84, "largest_move_of_a_film_atom_Å": 0.03, "it_and_its_neighbours_Å": "Al 0.00 0.00 -4.60; Ru -1.36 2.16 -5.36; Ru -1.36 -2.16 -5.36; Ru 1.36 2.16 -5.36; Ru 1.36 -2.16 -5.36; Ru 0.00 2.16 -3.00; Ru 0.00 -2.16 -3.00; Ru -1.35 0.00 -6.97; Ru 1.35 0.00 -6.97; Ru 1.37 0.00 -2.23; Ru -1.36 0.00 -2.23; Ru -2.74 0.00 -4.59; Ru 2.74 0.00 -4.59"}}], "run_times": ["rev-vdW-DF2 single points on a crystal at several volumes in VASP, 2 runs (1 to 2 atoms): 364 to 370 s each on 16 vCPUs (AMD EPYC).", "RPBE single points on a crystal at several volumes in VASP, 2 runs (1 to 2 atoms): 19 to 45 s each on 16 vCPUs (AMD EPYC).", "BEEF-vdW single points on a crystal at several volumes in VASP, 2 runs (1 to 2 atoms): 347 to 384 s each on 16 vCPUs (AMD EPYC).", "r²SCAN+rVV10 single points on a crystal at several volumes in VASP, 2 runs (1 to 2 atoms): 100 to 132 s each on 16 vCPUs (AMD EPYC).", "a search with the learned potential PET-MAD, 5 runs (60 atoms): 41 to 53 s each on 16 vCPUs (AMD EPYC, Intel Xeon).", "rev-vdW-DF2 relaxation of a slab in VASP, with the learned potential PET-MAD choosing the steps, 6 runs (60 atoms): 688 to 1,773 s each on 16 vCPUs (AMD EPYC, Intel Xeon).", "rev-vdW-DF2 single point on a slab in VASP, with Bader's charges by critic2, 5 runs (60 atoms): 729 to 1,459 s each on 16 vCPUs (AMD EPYC).", "RPBE, BEEF-vdW and r²SCAN+rVV10 single points on a slab in VASP, 5 runs (60 atoms): 2,282 to 4,121 s each on 16 vCPUs (AMD EPYC, Intel Xeon).", "rev-vdW-DF2 test for spin in VASP, 5 runs (60 atoms): 1,767 to 2,417 s each on 16 vCPUs (AMD EPYC, Intel Xeon)."]}